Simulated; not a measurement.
{"material": "amorphous Sn₆₅Zn₁₉In₁₆ oxide", "family": "amorphous oxide semiconductors", "design": {"base": "Sn", "second": "Zn", "second_percent": 19, "third": "In", "third_percent": 16, "fourth": null, "fourth_percent": 0}, "nominal_atomic_percent": {"In": 5.86, "O": 63.37, "Sn": 23.81, "Zn": 6.96}, "method": "One cell of this glass, which learned potentials quenched from the melt and DFT then relaxed. One cell's values scatter about the glass's. Springs kept the hot anions from pairing. So fast a quench leaves more disorder than a real glass has, and the composition may really crystallise or unmix. VASP then calculated the cells in r²SCAN+rVV10 at one k-point, without spin. A cell counts as relaxed if no force is over 0.15 eV/Å. A learned potential proposes how the ions follow a strain or a field, and directions in which it slides are pinned. That can leave one cell's modulus a fifth too high. The moduli are Voigt's averages, an upper bound. Neighbours are counted within 1.32 times the cation's usual distance to its three nearest anions, and their means are over the cations. The mean bond length averages each kind of bond's median. The formation energy is from the elements' crystals and molecules, whose runs had their own cutoff and k-meshes, with no correction. The electrons' responses are plain r²SCAN's. ε∞ is from our DFT code, by perturbation theory on a 3×3×3 mesh, with the cells as VASP had relaxed them. The ions' part of κ is VASP's, with Born charges from a finite field at one k-point. The spectrum is VASP's, of independent electrons on a 3×3×3 mesh, with the empty bands raised by HSE06's shift. Tauc's line is fitted where α is 30,000 to 200,000 per cm, and no gap is given where it ends well below the cells' lowest transitions. The index is at 633 nm, from our DFT code's ε∞, with that spectrum's dispersion.", "check_against_measurements": {"summary": "Against measurements on dense films and bulk glasses of oxides and oxynitrides, this method's mean error, and its root-mean-square error in a change, were: density 1% low and 5% (45 cases); Young's modulus 18% low and 21% (29 cases); index 1% high and 3% (34 cases); dielectric constant κ 3% low and 37% (76 cases); Tauc gap 13% low and 23% (31 cases, and 1 with no value). Over amorphous materials of all sorts, they were 1% high and 2% for 50 bond lengths, and 1% high and 13% for 53 coordination numbers. No formation energy or thermal conductivity was compared. Those cases had ε∞ from VASP's finite field at one k-point, so the index and κ with our DFT code's ε∞ haven't been compared with measurements.", "properties": {"density": {"bar": "met", "least_change_taken_as_resolved": "12%"}, "Young's modulus": {"bar": "missed, with an error in a change of 21% (23% among films), against a bar of 11% and 64% for predicting no change", "least_change_taken_as_resolved": "26%"}, "refractive index": {"bar": "missed, with an error in a change of 4.1% among films, against a bar of 3.5% and 19% for predicting no change", "least_change_taken_as_resolved": "7%"}, "dielectric constant κ": {"bar": "missed, with an error in a change of 37% (45% among films), against a bar of 15% and 90% for predicting no change", "least_change_taken_as_resolved": "57%"}, "mean bond length": {"bar": "missed, with an error in a change of 2.7% among films, against a bar of 2% and 22% for predicting no change", "least_change_taken_as_resolved": "4%"}, "mean coordination number": {"bar": "missed, with an error in a change of 13% (15% among films), against a bar of 10% and 69% for predicting no change", "least_change_taken_as_resolved": "17%"}}}, "atoms_in_the_cell": {"In": 6, "O": 64, "Sn": 24, "Zn": 7}, "density_g_per_cm3": 6.41, "youngs_modulus_gpa": 100.186, "mean_coordination": 5.73, "mean_bond_length_angstrom": 2.083, "formation_energy_ev_per_atom": -1.727, "static_dielectric_constant": 15.202, "refractive_index": 2.119, "bulk_modulus_gpa": 99.358, "shear_modulus_gpa": 37.609, "electronic_dielectric_constant": 4.257, "hse06_gap_between_levels_at_gamma_ev": 2.263, "failures": [], "structure_from_the_learned_potential": {"cubic_cell_side_angstrom": 10.95, "positions_angstrom": {"In": [[9.901, 6.939, 7.065], [10.494, 4.519, 4.237], [8.222, 4.802, 1.733], [2.562, 7.681, 1.917], [4.591, 10.495, 1.515], [7.413, 10.372, 3.708]], "O": [[6.081, 5.32, 2.036], [2.815, 4.416, 5.873], [3.016, 10.636, 8.002], [4.965, 9.739, 5.204], [0.909, 5.316, 2.714], [9.816, 9.334, 4.236], [4.372, 3.545, 3.933], [3.26, 6.331, 3.505], [1.275, 8.899, 3.115], [4.51, 8.403, 2.673], [10.629, 8.878, 6.762], [2.935, 8.074, 9.17], [0.474, 2.854, 0.609], [8.403, 5.428, 7.117], [1.587, 2.606, 8.0], [8.254, 0.398, 8.57], [6.42, 0.931, 10.465], [0.778, 10.931, 5.366], [5.749, 4.522, 6.451], [2.836, 3.891, 1.385], [8.508, 9.045, 9.762], [7.221, 8.348, 3.125], [2.662, 8.509, 5.638], [8.778, 2.149, 6.099], [3.666, 0.789, 10.858], [9.531, 0.944, 10.742], [10.804, 0.516, 7.91], [8.526, 5.503, 3.749], [9.412, 3.262, 2.955], [6.113, 9.317, 0.574], [6.31, 6.117, 8.635], [3.082, 1.364, 5.597], [10.635, 6.805, 4.928], [4.872, 7.585, 6.826], [5.798, 1.756, 5.5], [5.328, 8.893, 8.998], [2.909, 9.419, 0.758], [4.372, 2.63, 7.944], [3.088, 0.895, 2.648], [3.705, 5.311, 8.555], [9.704, 7.782, 2.167], [4.577, 6.675, 0.312], [9.625, 3.162, 9.14], [1.2, 3.023, 3.968], [0.794, 9.183, 9.149], [1.196, 4.953, 9.586], [8.87, 0.075, 2.355], [7.913, 10.618, 5.688], [5.43, 3.578, 10.365], [5.819, 0.07, 7.882], [10.514, 9.276, 0.356], [10.094, 7.0, 9.268], [0.44, 0.698, 2.198], [5.855, 6.568, 4.668], [9.897, 5.472, 0.621], [7.588, 6.71, 0.524], [8.08, 7.676, 5.957], [1.423, 6.834, 0.41], [10.843, 4.298, 6.407], [1.122, 6.508, 7.414], [7.168, 2.905, 8.219], [1.199, 0.648, 10.338], [5.798, 0.372, 2.931], [8.148, 2.931, 0.757]], "Sn": [[2.073, 1.596, 1.064], [6.086, 7.507, 1.573], [9.165, 3.627, 7.284], [8.837, 7.458, 4.017], [10.125, 10.352, 9.536], [6.8, 10.076, 9.69], [10.491, 9.704, 2.31], [0.765, 8.628, 5.091], [9.678, 1.817, 1.67], [7.181, 1.145, 6.815], [9.38, 7.472, 0.156], [4.305, 3.027, 5.943], [1.771, 4.603, 7.578], [4.591, 7.015, 9.252], [4.264, 7.796, 4.672], [8.022, 2.082, 9.917], [5.501, 4.219, 8.485], [2.455, 10.044, 9.902], [4.586, 9.593, 7.165], [1.149, 7.117, 9.331], [1.65, 0.852, 6.986], [0.86, 4.874, 0.708], [2.567, 4.397, 3.524], [6.636, 6.409, 6.551]], "Zn": [[4.567, 0.595, 4.372], [0.339, 2.276, 9.503], [9.784, 10.567, 6.175], [4.797, 1.767, 9.676], [1.57, 1.13, 3.97], [4.636, 4.66, 0.778], [5.681, 4.904, 3.833]]}}, "structure_relaxed_by_dft": {"cubic_cell_side_angstrom": 10.915, "positions_angstrom": {"In": [[9.858, 6.924, 7.06], [10.465, 4.52, 4.228], [8.182, 4.786, 1.721], [2.545, 7.664, 1.916], [4.591, 10.479, 1.486], [7.358, 10.354, 3.713]], "O": [[6.055, 5.284, 2.039], [2.816, 4.415, 5.831], [2.986, 10.605, 7.973], [4.981, 9.72, 5.166], [0.921, 5.309, 2.701], [9.782, 9.305, 4.241], [4.387, 3.541, 3.894], [3.22, 6.341, 3.52], [1.274, 8.877, 3.125], [4.498, 8.394, 2.664], [10.586, 8.859, 6.768], [2.946, 8.064, 9.133], [0.443, 2.848, 0.617], [8.376, 5.395, 7.054], [1.583, 2.608, 7.971], [8.202, 0.375, 8.541], [6.386, 0.904, 10.451], [0.767, 10.894, 5.353], [5.744, 4.509, 6.404], [2.823, 3.826, 1.366], [8.49, 8.992, 9.731], [7.196, 8.337, 3.105], [2.673, 8.522, 5.634], [8.775, 2.104, 6.083], [3.652, 0.792, 10.805], [9.467, 0.926, 10.714], [10.758, 0.534, 7.899], [8.43, 5.473, 3.768], [9.393, 3.267, 2.95], [6.072, 9.256, 0.546], [6.305, 6.097, 8.606], [3.076, 1.36, 5.581], [10.593, 6.771, 4.922], [4.855, 7.556, 6.778], [5.806, 1.763, 5.446], [5.354, 8.849, 8.919], [2.893, 9.392, 0.761], [4.335, 2.643, 7.895], [3.087, 0.889, 2.64], [3.701, 5.308, 8.51], [9.674, 7.742, 2.175], [4.547, 6.631, 0.327], [9.57, 3.164, 9.128], [1.204, 3.024, 3.96], [0.79, 9.151, 9.124], [1.207, 4.924, 9.55], [8.836, 0.078, 2.369], [7.861, 10.55, 5.695], [5.435, 3.536, 10.315], [5.735, 0.11, 7.859], [10.487, 9.25, 0.371], [10.067, 6.955, 9.241], [0.446, 0.696, 2.194], [5.857, 6.549, 4.632], [9.863, 5.448, 0.625], [7.562, 6.686, 0.523], [8.048, 7.68, 5.964], [1.417, 6.816, 0.404], [10.825, 4.264, 6.393], [1.132, 6.502, 7.373], [7.135, 2.886, 8.176], [1.187, 0.656, 10.317], [5.794, 0.415, 2.882], [8.093, 2.912, 0.777]], "Sn": [[2.074, 1.619, 1.065], [6.056, 7.469, 1.581], [9.138, 3.601, 7.258], [8.788, 7.434, 4.018], [10.09, 10.316, 9.511], [6.789, 10.029, 9.659], [10.455, 9.674, 2.321], [0.762, 8.613, 5.103], [9.643, 1.808, 1.674], [7.143, 1.133, 6.791], [9.359, 7.441, 0.163], [4.304, 3.018, 5.898], [1.779, 4.597, 7.542], [4.593, 6.996, 9.246], [4.266, 7.777, 4.648], [7.965, 2.08, 9.899], [5.483, 4.207, 8.451], [2.442, 10.023, 9.876], [4.544, 9.567, 7.118], [1.16, 7.1, 9.291], [1.636, 0.862, 6.965], [0.86, 4.855, 0.701], [2.58, 4.399, 3.534], [6.612, 6.399, 6.523]], "Zn": [[4.533, 0.608, 4.315], [0.329, 2.282, 9.471], [9.737, 10.558, 6.172], [4.778, 1.702, 9.563], [1.556, 1.122, 3.954], [4.643, 4.589, 0.793], [5.809, 4.825, 3.868]]}}, "run_times": ["r²SCAN response to a field in our DFT code, 4 runs (101 atoms): 28 to 46 s each on one H100."]}